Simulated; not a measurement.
{"formula": "Cr3Mn", "space_group": "Immm", "property": "magnetic moments under pressure", "method": {"name": "r²SCAN, from cells of slightly less and more volume with the shape and atoms relaxed, at 0 K", "program": "dft", "known_error": "In our tests of r²SCAN on three strongly magnetic metals, the net moment's fall with pressure was within 12% of the measured one in two of them, but three times too small in YFe₂, and in 29 crystals whose d ln m/d ln V was 1 or more, another meta-GGA found no magnetic order in half, and typically differed by a factor of two in the rest."}, "notes": ["r²SCAN can give V, Cr or Mn moments that are too large, or that the real metal lacks, and may then make it far too soft. In one test, on ten metals in which a third or more of the atoms were of those elements and had at least 1 μB, three bulk moduli were 24 to 43% below the measured ones, and the rest within 18%.", "The remaining notes are on the crystal's structure and ground state.", "r²SCAN puts the magnetic metals Cr, Fe and Co too low in energy beside many of their compounds, so one that has been made can seem unstable, most of all where that element is among its competing phases.", "r²SCAN can give a metal moments that are too large, or that the real one lacks, and can choose the wrong order.", "r²SCAN's large moments on Cr made several metals' volumes over 5% too large in our tests."], "caution": "Some of these results are doubtful; see the notes after them.", "values": {"log_moment_slope_with_log_volume": 1.22, "hydrostatic_bulk_modulus_GPa": 84.0}, "structure": {"cell": {"a": 2.982, "b": 4.275, "c": 8.549}, "sites": [["Cr", "2a", 0, 0, 0], ["Cr", "4j", 0.5, 0, 0.2493], ["Mn", "2c", 0.5, 0.5, 0]], "relaxed_in": "r²SCAN", "starting_structure": "a calculated one from the Alexandria database"}, "ground_state": {"method": "r²SCAN", "program": "dft", "energy_above_hull_meV_per_atom": 41, "magnetic_order": "antiferromagnetic"}, "notes_on_the_results": {"notes": ["With 2% less and more volume (steps of 0.02 in ln V), and the shape and atoms relaxed, in the same magnetic order, the pressure changes by +1.62 and −1.74 GPa, which is a bulk modulus of 84.0 GPa. Each 1% of volume changes a by 0.26%, b by 0.36% and c by 0.38%.", "The integral of the spin density's size, which is 3.20 μB per atom, changes by −2.62% when squeezed and by +2.26% when stretched, so d ln m/d ln V is 1.22.", "In this method a strain lowers the structure's energy, so it is mechanically unstable, and these results are for it with its symmetry kept.", "The remaining notes are on the crystal's structure and ground state.", "Another structure of this formula, one built by analogy in space group Fm-3m, lies 9 meV per atom below the crystal."]}, "run_times": {"this_property": ["r²SCAN relaxation in a fixed cell, 6 runs (8 atoms, 768 k-points, spin-polarised): from 17 s (1 step) to 27 s (3 steps) on 16 vCPUs (Intel Xeon), summing to 2.1 min."]}}